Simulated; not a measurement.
{"formula": "HfCoGa", "space_group": "P-62m", "property": "magnetic ground state among collinear orders", "method": {"name": "r²SCAN", "program": "dft", "known_error": "On metals of V to Ni other than oxides and halides in our tests, it told rightly whether a magnet has a net moment or is an antiferromagnet in 82 of 96, made strong magnets' net moments 14% too large on average, and gave moments to 13 of 22 that have no magnetic order."}, "notes": ["The moments are spins alone, and a site's is that within a sphere whose radius is about 0.4 of its atom's shortest bond.", "A label such as Co1 counts that element's sites, in the structure's order.", "The values with spin–orbit coupling rest on a further run, with no atom moved and the spins started along c. All the others leave it out.", "The polarisation is averaged over about 0.1 eV.", "Moments that are too large can reverse the polarisation's sign, as they do in iron.", "In our tests r²SCAN made most magnetic metals' net moments too large, a few by over half. A weak moment can be several times too large, and even a large one may not be real."], "caution": "Some of these results are doubtful; see the notes after them.", "values": {"magnetic_order": "ferrimagnetic", "kind_of_order_is_decided_in_this_method": false, "net_moment_μB_per_formula_unit": 0.28, "magnetisation_T": 0.073, "site_moments_μB": {"Co1": 0.9, "Co2": [0.88, -0.88]}, "spin_polarisation_at_fermi_level_percent": 0, "with_spin_orbit": {"sizes_of_spin_moments_μB": {"Co": 0.88}, "net_spin_moment_μB_per_formula_unit": 0.25}, "without_it_on_the_same_k_points": {"sizes_of_spin_moments_μB": {"Co": 0.89}, "net_spin_moment_μB_per_formula_unit": 0.26}, "list_of_orders": [{"order": "the ground state's order (spins opposed in all of the Co2–Co2 pairs at 4.01 Å and half of the Co1–Co2 pairs at 4.32 Å)", "energy_meV_per_magnetic_atom": -18.8}, {"order": "spins opposed in 2/3 of the Co2–Co2 pairs at 4.01 Å and 2/3 of the Co1–Co2 pairs at 4.32 Å", "energy_meV_per_magnetic_atom": -14.2}, {"order": "spins opposed in 2/3 of the Co2–Co2 pairs at 4.01 Å and 1/3 of the Co1–Co2 pairs at 4.32 Å", "energy_meV_per_magnetic_atom": -9.7}, {"order": "parallel spins (0.7 μB on Co)", "energy_meV_per_magnetic_atom": 0}]}, "structure": {"cell": {"a": 6.967, "c": 3.228}, "sites": [["Hf", "3f", 0.398, 0, 0], ["Co", "1a", 0, 0, 0], ["Co", "2d", "1/3", "2/3", 0.5], ["Ga", "3g", 0.7329, 0, 0.5]], "relaxed_in": "r²SCAN", "starting_structure": "a calculated one from the Materials Project"}, "ground_state": {"method": "r²SCAN", "program": "dft", "energy_above_hull_meV_per_atom": 0}, "notes_on_the_results": {"notes": ["By their coarse meshes of k-points, the list's energies can be several meV off.", "The magnetic order is undecided, since most of the net moment is that of Co spins, alone or in chains or layers, on which the other spins' couplings largely cancel, and no order was obtained that differs only in that these alternate. The values are for the one that ends lowest. Spins are parallel out to 3.23 Å, and opposed in all of the Co2–Co2 pairs at 4.02 Å and in half of the Co1–Co2 pairs at 4.33 Å.", "This is the lowest state found from ten collinear starts. The list's distances and energies, per Co, are from rougher runs with fewer k-points, on the structure relaxed from parallel spins. With the two compared states relaxed and with the full k-points, this state lies 19.4 meV per Co below parallel spins. The list leaves out further states, from −6.1 up."]}}